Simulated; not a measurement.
{"formula": "Ba2CuZn6Ga", "space_group": "R-3m", "property": "plasma frequency and Fermi velocity", "method": {"name": "r²SCAN", "program": "The DFT code and BoltzTraP2 26.3.1", "known_error": "In our tests on 28 metals, its plasma frequencies missed the measured ones by 13% in the median and were mostly too high, most of all in the magnets Fe and FeSn, at 1.7 and 2.6 times the measured."}, "notes": ["BoltzTraP2 interpolated the bands from 288 irreducible k-points. The sums over the Fermi surface are at 300 K, without spin–orbit coupling. The plasma frequency is Drude's, unscreened. All electrons are taken to have one mean free path λ, which isn't calculated. Correlations that make electrons heavier are left out."], "structure": {"cell": {"a": 6.497, "c": 17.663}, "sites": [["Ba", "6c", 0, 0, 0.204], ["Cu", "3a", 0, 0, 0], ["Zn", "18h", 0.1336, 0.8664, 0.6231], ["Ga", "3b", 0, 0, 0.5]], "relaxed_in": "r²SCAN", "starting_structure": "a calculated one from the Alexandria database"}, "values": {"plasma_frequency_eV": 3.19, "rms_fermi_velocity_1e5_m_per_s": 4.4, "resistivity_times_mean_free_path_1e-16_ohm_m2": 22.2, "lowest_plasma_frequency_eV": 2.94, "highest_plasma_frequency_eV": 3.3, "resistivity_times_mean_free_path_along_best_axis_1e-16_ohm_m2": 21.9, "resistivity_times_mean_free_path_along_worst_axis_1e-16_ohm_m2": 22.9}, "ground_state": {"method": "r²SCAN", "program": "dft", "energy_above_hull_meV_per_atom": 48, "magnetic_order": "none"}, "notes_on_the_results": {"notes": ["The plasma frequency is 3.30 eV in the ab plane and 2.94 along c, with a root mean square of 3.19. On their own k-mesh, these sums have 0.43 states per eV and atom at the Fermi level.", "The resistivity times λ is 21.9 × 10⁻¹⁶ Ω m² in the ab plane and 22.9 along c, with a harmonic mean of 22.2."]}, "run_times": {"this_property": ["r²SCAN single point with band energies (10 atoms, 6×6×6 k-mesh, bands at 44 k-points): 22 s on 4 vCPUs (AMD EPYC).", "r²SCAN single point with band energies, 4 runs (10 atoms, 6×6×6 k-mesh): from 12 s (bands at 111 k-points) to 24 s (bands at 320 k-points) on 16 vCPUs (AMD EPYC), summing to 71 s.", "BoltzTraP2, band interpolation and Boltzmann transport, 3 runs (10 atoms, 4 bands): from 3 s (44 irreducible k-points) to 4 s (288 irreducible k-points) on 4 vCPUs (AMD EPYC), summing to 11 s.", "Together these used 21 vCPU-minutes."]}}